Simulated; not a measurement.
{"formula": "Sc3CoRu2Ga3", "space_group": "P-62m", "property": "relaxed structure and formation energy", "method": {"name": "r²SCAN", "program": "dft", "known_error": "On magnetic metals in our tests, it missed measured formation enthalpies by 0.08 eV per atom and volumes by 2% on average. Its competing phases and elements may have used any of our builds. Put on one zero, their energies agreed within 0.13 meV per atom in nine of ten, but about one magnetic run in fifty ended in another state."}, "notes": ["A learned potential took the relaxation's first steps, and DFT finished it. No distortion of lower symmetry was looked for, except any that an order of spins or orbitals brings, so the crystal may be unstable against one.", "The hull is built from a list of measured and predicted phases of these elements, in the same method. Most of those were relaxed by a learned potential and then loosely by DFT, which in a few left the potential's cell as it was.", "In our tests the cohesive energies of 22 transition metals missed by 0.4 eV per atom on average, and a compound carries its elements' errors in proportion.", "The states at the Fermi level are averaged over about 0.1 eV.", "Our list of phases has no other structure of this formula, so none was compared.", "r²SCAN puts the magnetic metals Cr, Fe and Co too low in energy beside many of their compounds, so one that has been made can seem unstable, most of all where that element is among its competing phases. In our tests, the formation energies of CoSb, Co₂P, Zr₂Co, HfCo₂, FeGe, FeSi and Cr₃Si lay about 0.1 to 0.2 eV per atom above measured ones, but those of Pt's alloys with Cr or Fe (CrPt₃, FePt, FePt₃ and Fe₃Pt) lay about as far below.", "r²SCAN can give a metal moments that are too large, or that the real one lacks, and can choose the wrong order."], "caution": "Some of these results are doubtful; see the notes after them.", "values": {"formation_energy_eV_per_atom": -0.536, "energy_above_hull_meV_per_atom": 84, "cohesive_energy_eV_per_atom": 4.75, "band_gap_eV": 0.0, "states_at_fermi_level_per_eV_per_atom": 0.63, "unenhanced_sommerfeld_coefficient_mJ_per_K2_per_mol_of_atoms": 1.48, "density_g_per_cm3": 6.95, "volume_Å3_per_atom": 16.06, "magnetic_order": "ferromagnetic", "kind_of_order_is_decided_in_this_method": false, "net_moment_μB_per_formula_unit": 0.44, "dimensions_of_bonding": 3, "is_polar": false, "nearest_neighbours_Å": {"Co–Ga": 2.49, "Ru–Ga": 2.65, "Sc–Ru": 2.74}, "neighbours": {"Sc": "4 Ru at 2.74 Å, 1 Co at 2.78 Å, 6 Ga (2 at 2.96 and 4 at 2.97 Å) and 2 Sc at 3.34 Å", "Co": "6 Ga at 2.49 Å and 3 Sc at 2.78 Å", "Ru": "3 Ga at 2.65 Å and 6 Sc at 2.74 Å", "Ga": "2 Co at 2.49 Å, 2 Ru at 2.65 Å and 6 Sc (2 at 2.96 and 4 at 2.97 Å)"}, "shortest_distances_of_other_pairs_Å": {"Ga–Ga": 3.2, "Co–Co": 3.34, "Ru–Ru": 3.34}, "lowest_mixture_of_other_formulas": [{"formula": "ScRuGa", "space_group": "P-62m", "share_of_atoms": 0.556, "formation_energy_eV_per_atom": -0.665, "structure_is_by_analogy": true}, {"formula": "Sc2Co3Ga", "space_group": "P6_3/mmc", "share_of_atoms": 0.222, "formation_energy_eV_per_atom": -0.416, "structure_is_from": "OQMD"}, {"formula": "Sc2RuGa3", "space_group": "P6_3/mmc", "share_of_atoms": 0.222, "formation_energy_eV_per_atom": -0.709, "structure_is_by_analogy": true}], "energy_above_that_mixture_meV_per_atom": 84}, "structure": {"cell": {"a": 7.073, "c": 3.336}, "sites": [["Sc", "3f", 0.3933, 0, 0], ["Co", "1a", 0, 0, 0], ["Ru", "2d", "1/3", "2/3", 0.5], ["Ga", "3g", 0.7386, 0, 0.5]], "relaxed_in": "r²SCAN", "before_relaxation": {"source": "a calculated one from the Alexandria database", "space_group": "P-62m", "cell": {"a": 7.133, "c": 3.346}, "sites": [["Sc", "3f", 0.3914, 0, 0], ["Co", "1a", 0, 0, 0], ["Ru", "2d", "1/3", "2/3", 0.5], ["Ga", "3g", 0.7374, 0, 0.5]]}}, "notes_on_the_results": {"notes": ["The formation energy is relative to hcp Sc (ferromagnetic in r²SCAN, unlike the real metal; the moments lower that metal by about 40 meV per Sc atom), ferromagnetic fcc Co (lower in r²SCAN than its usual form), hcp Ru and α-Ga.", "The magnetic order is undecided, since the lowest states are too close to rank with confidence."]}, "run_times": {"relaxation_and_ground_state": ["The learned potential PET-OMat, first guess at the structure, which DFT may not use (9 atoms): 13 s on 4 vCPUs (AMD EPYC).", "r²SCAN single point, 9 runs (9 atoms): from 11 s (275 k-points, light settings) to 47 s (735 k-points, spin-polarised) on 4 vCPUs (AMD EPYC), summing to 4.0 min.", "r²SCAN single point, 4 runs (spin-polarised): from 29 s (18 atoms, 198 k-points, light settings) to 1.9 min (36 atoms, 144 k-points, light settings) on 16 vCPUs (AMD EPYC), summing to 3.8 min.", "r²SCAN relaxation, 4 runs (spin-polarised): from 16 s (9 atoms, 297 k-points, 6 steps) to 87 s (18 atoms, 360 k-points, 5 steps) on 16 vCPUs (AMD EPYC), summing to 2.5 min.", "r²SCAN single point (18 atoms, 216 k-points, spin-polarised, light settings): 5.2 min on 16 vCPUs (AMD EPYC).", "r²SCAN single point (18 atoms, 150 k-points, spin-polarised, light settings): 5.4 min on 4 vCPUs (AMD EPYC).", "r²SCAN single point with band energies (9 atoms, 720 k-points, bands at 162 k-points, spin-polarised): 24 s on 16 vCPUs (AMD EPYC).", "Together these used 3.8 vCPU-hours."]}}